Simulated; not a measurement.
{"formula": "C10H23NOZn", "space_group": "P-1", "property": "electric field gradients and quadrupole couplings", "method": {"name": "r²SCAN+rVV10", "program": "dft", "known_error": "In our tests on 74 crystals, 83 quadrupole couplings of various elements lay typically 10% from the measured ones, and within 25% four times in five, though small ones can be far off."}, "notes": ["The gradients are for atoms at rest. Vzz is the tensor's principal value of largest size. A coupling is the size of eQVzz/h, for the isotope's tabulated quadrupole moment Q (Stone, IAEA, INDC(NDS)-0833, 2021). A site's number counts its element's sites in the structure's order.", "Our tests had no ²H, and no ¹⁴N in a molecule. Where water or a CH₃, NH₃ or NH₄ group turns, a measured coupling is an average, and can be far smaller.", "The remaining notes are on the crystal's structure and ground state.", "In a crystal of molecules, the gap in r²SCAN+rVV10 was typically 35 to 45% narrower than by G₀W₀ in our tests."], "caution": "Some of these results are doubtful; see the notes after them.", "values": {"sites": {"N": {"Vzz_1e21_V_per_m2": -9.38, "asymmetry": 0.03, "Vzz_axis": "at 72° to its shortest bond (to C)", "isotope": "14N", "quadrupole_coupling_size_MHz": 4.64, "highest_NQR_line_MHz": 3.51}, "H1": {"Vzz_1e21_V_per_m2": 2.67, "asymmetry": 0.06, "isotope": "2H", "quadrupole_coupling_size_MHz": 0.184, "highest_NQR_line_MHz": 0.141}, "H2": {"Vzz_1e21_V_per_m2": 2.68, "asymmetry": 0.06, "isotope": "2H", "quadrupole_coupling_size_MHz": 0.185, "highest_NQR_line_MHz": 0.142}, "H3": {"Vzz_1e21_V_per_m2": 2.74, "asymmetry": 0.07, "isotope": "2H", "quadrupole_coupling_size_MHz": 0.19, "highest_NQR_line_MHz": 0.145}, "H4": {"Vzz_1e21_V_per_m2": 2.82, "asymmetry": 0.03, "isotope": "2H", "quadrupole_coupling_size_MHz": 0.195, "highest_NQR_line_MHz": 0.148}, "H5": {"Vzz_1e21_V_per_m2": 2.79, "asymmetry": 0.08, "isotope": "2H", "quadrupole_coupling_size_MHz": 0.193, "highest_NQR_line_MHz": 0.148}, "H6": {"Vzz_1e21_V_per_m2": 2.8, "asymmetry": 0.02, "isotope": "2H", "quadrupole_coupling_size_MHz": 0.193, "highest_NQR_line_MHz": 0.146}, "H7": {"Vzz_1e21_V_per_m2": 2.82, "asymmetry": 0.02, "isotope": "2H", "quadrupole_coupling_size_MHz": 0.195, "highest_NQR_line_MHz": 0.147}, "H8": {"Vzz_1e21_V_per_m2": 2.78, "asymmetry": 0.07, "isotope": "2H", "quadrupole_coupling_size_MHz": 0.192, "highest_NQR_line_MHz": 0.148}, "H9": {"Vzz_1e21_V_per_m2": 2.81, "asymmetry": 0.02, "isotope": "2H", "quadrupole_coupling_size_MHz": 0.194, "highest_NQR_line_MHz": 0.147}, "H10": {"Vzz_1e21_V_per_m2": 2.81, "asymmetry": 0.06, "isotope": "2H", "quadrupole_coupling_size_MHz": 0.194, "highest_NQR_line_MHz": 0.149}, "H11": {"Vzz_1e21_V_per_m2": 2.79, "asymmetry": 0.02, "isotope": "2H", "quadrupole_coupling_size_MHz": 0.193, "highest_NQR_line_MHz": 0.146}, "H12": {"Vzz_1e21_V_per_m2": 2.81, "asymmetry": 0.02, "isotope": "2H", "quadrupole_coupling_size_MHz": 0.194, "highest_NQR_line_MHz": 0.147}, "H13": {"Vzz_1e21_V_per_m2": 2.82, "asymmetry": 0.02, "isotope": "2H", "quadrupole_coupling_size_MHz": 0.195, "highest_NQR_line_MHz": 0.147}, "H14": {"Vzz_1e21_V_per_m2": 2.79, "asymmetry": 0.02, "isotope": "2H", "quadrupole_coupling_size_MHz": 0.193, "highest_NQR_line_MHz": 0.145}, "H15": {"Vzz_1e21_V_per_m2": 2.77, "asymmetry": 0.02, "isotope": "2H", "quadrupole_coupling_size_MHz": 0.192, "highest_NQR_line_MHz": 0.145}, "H16": {"Vzz_1e21_V_per_m2": 2.8, "asymmetry": 0.02, "isotope": "2H", "quadrupole_coupling_size_MHz": 0.193, "highest_NQR_line_MHz": 0.146}, "H17": {"Vzz_1e21_V_per_m2": 2.64, "asymmetry": 0.05, "isotope": "2H", "quadrupole_coupling_size_MHz": 0.183, "highest_NQR_line_MHz": 0.139}, "H18": {"Vzz_1e21_V_per_m2": 2.83, "asymmetry": 0.01, "isotope": "2H", "quadrupole_coupling_size_MHz": 0.196, "highest_NQR_line_MHz": 0.147}, "H19": {"Vzz_1e21_V_per_m2": 2.85, "asymmetry": 0.08, "isotope": "2H", "quadrupole_coupling_size_MHz": 0.197, "highest_NQR_line_MHz": 0.152}, "H20": {"Vzz_1e21_V_per_m2": 2.73, "asymmetry": 0.01, "isotope": "2H", "quadrupole_coupling_size_MHz": 0.189, "highest_NQR_line_MHz": 0.142}, "H21": {"Vzz_1e21_V_per_m2": 2.74, "asymmetry": 0.04, "isotope": "2H", "quadrupole_coupling_size_MHz": 0.189, "highest_NQR_line_MHz": 0.144}, "H22": {"Vzz_1e21_V_per_m2": 2.81, "asymmetry": 0.08, "isotope": "2H", "quadrupole_coupling_size_MHz": 0.194, "highest_NQR_line_MHz": 0.149}, "H23": {"Vzz_1e21_V_per_m2": 2.69, "asymmetry": 0.04, "isotope": "2H", "quadrupole_coupling_size_MHz": 0.186, "highest_NQR_line_MHz": 0.141}, "Zn": {"Vzz_1e21_V_per_m2": -13.3, "asymmetry": 0.22, "isotope": "67Zn", "quadrupole_coupling_size_MHz": 39.2, "highest_NQR_line_MHz": 11.6}, "C1": {"Vzz_1e21_V_per_m2": 2.51, "asymmetry": 0.06}, "C2": {"Vzz_1e21_V_per_m2": 2.64, "asymmetry": 0.09}, "C3": {"Vzz_1e21_V_per_m2": 0.53, "asymmetry": 0.36}, "C4": {"Vzz_1e21_V_per_m2": 0.25, "asymmetry": 0.83}, "C5": {"Vzz_1e21_V_per_m2": -0.181, "asymmetry": 0.98}, "C6": {"Vzz_1e21_V_per_m2": 2.5, "asymmetry": 0.24}, "C7": {"Vzz_1e21_V_per_m2": 0.21, "asymmetry": 0.79}, "C8": {"Vzz_1e21_V_per_m2": 2.58, "asymmetry": 0.07}, "C9": {"Vzz_1e21_V_per_m2": 0.55, "asymmetry": 0.39}, "C10": {"Vzz_1e21_V_per_m2": -1.76, "asymmetry": 0.36}, "O": {"Vzz_1e21_V_per_m2": 15.5, "asymmetry": 0.5, "isotope": "17O", "quadrupole_coupling_size_MHz": 9.57, "highest_NQR_line_MHz": 2.75}}}, "structure": {"cell": {"a": 8.625, "b": 8.487, "c": 9.378, "alpha": 70.04, "beta": 76.15, "gamma": 62.57}, "sites": [["N", "2i", 0.253, 0.1399, 0.2236], ["H", "2i", 0.0185, 0.171, 0.3768], ["H", "2i", 0.0421, 0.3933, 0.1333], ["H", "2i", 0.0977, -0.0079, 0.286], ["H", "2i", 0.0999, 0.3394, 0.4388], ["H", "2i", 0.1036, 0.212, 0.0479], ["H", "2i", 0.1428, 0.4972, 0.2714], ["H", "2i", 0.1239, 0.881, 0.0259], ["H", "2i", 0.209, -0.0352, 0.4345], ["H", "2i", 0.1273, 0.112, 0.7798], ["H", "2i", 0.2376, 0.3297, 0.0065], ["H", "2i", 0.2714, 0.4031, 0.425], ["H", "2i", 0.2113, 0.7015, 0.9345], ["H", "2i", 0.2231, 0.9446, 0.6748], ["H", "2i", 0.2, 0.4195, 0.7089], ["H", "2i", 0.3172, 0.6832, 0.084], ["H", "2i", 0.3234, 0.092, 0.6603], ["H", "2i", 0.4024, 0.0963, 0.3869], ["H", "2i", 0.2758, 0.5319, 0.7837], ["H", "2i", 0.4219, 0.6099, 0.3447], ["H", "2i", 0.2659, 0.5929, 0.586], ["H", "2i", 0.4123, 0.377, 0.0803], ["H", "2i", 0.4938, 0.7118, 0.4317], ["H", "2i", 0.5094, 0.3446, 0.2372], ["Zn", "2i", 0.4575, 0.8958, 0.1557], ["C", "2i", 0.1374, 0.0641, 0.3373], ["C", "2i", 0.1529, 0.2781, 0.0963], ["C", "2i", 0.2037, 0.3721, 0.3608], ["C", "2i", 0.2453, 0.7783, 0.9855], ["C", "2i", 0.2514, 1.0136, 0.7382], ["C", "2i", 0.3365, 0.2131, 0.2931], ["C", "2i", 0.2977, 0.4755, 0.6881], ["C", "2i", 0.3555, 0.8746, 0.8728], ["C", "2i", 0.4737, 0.2731, 0.1815], ["C", "2i", 0.5149, 0.6713, 0.3266], ["O", "2i", 0.3903, 0.9709, 0.9484]], "relaxed_in": "r²SCAN+rVV10", "starting_structure": "a measured one from the Crystallography Open Database"}, "ground_state": {"method": "r²SCAN+rVV10", "program": "dft", "energy_above_hull_meV_per_atom": 102, "magnetic_order": "none"}, "notes_on_the_results": {"notes": ["By Löwdin's projections, N's p orbital along the axis of Vzz holds 1.66 electrons, and the two across it 1.15 each on average. These counts move charge from anions to cations, so they compare only between sites with like neighbours, and to about 0.03 electron. In our tests such counts followed large changes of a gradient, but not always those of about 10%.", "Where the asymmetry is near 1, Vzz's sign and axis say little.", "The remaining notes are on the crystal's structure and ground state.", "The crystal's relaxation moved far from the starting structure.", "Its volume ends 7% smaller than in the measured structure from which it began. The calculation leaves out thermal and zero-point expansion."]}, "run_times": {"this_property": ["r²SCAN+rVV10 single point with electric field gradients (72 atoms, 80 k-points): 27 s on 16 vCPUs (AMD EPYC).", "r²SCAN+rVV10 single point (72 atoms, 80 k-points): 26 s on 16 vCPUs (AMD EPYC).", "Together these used 14 vCPU-minutes."]}}